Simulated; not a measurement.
{"formula": "TlSe", "space_group": "I4/mcm", "property": "the elastic constants, and the bulk, shear and Young's moduli, in a hybrid", "method": {"name": "small strains in a hybrid, starting from the crystal as relaxed in HSEsol", "program": "dft", "run_in": "HSEsol", "as_run": ["The DFT code strained the relaxed crystal in HSEsol. Its stresses aren't corrected for its coarse k-mesh, since r²SCAN's gap is so narrow that a strain may close it."], "in_general": "The crystal is strained slightly along each independent direction, in the hybrid that relaxed it and its own magnetic order. Each cell's atoms are relaxed on a coarse k-mesh, and r²SCAN's change of stress on a fine one corrects for that, except in a magnetic or correlated insulator, or where a strain nearly closes r²SCAN's gap. The moduli are Hill's means at 0 K. The DFT code relaxes the crystal and each strained cell's atoms, and gives the stresses. Our own scripts combine them and fit the constants."}, "caution": "Some of these results are doubtful; see the notes after them.", "values": {"bulk_modulus_in_GPa": 29, "shear_modulus_in_GPa": 15, "Young's_modulus_in_GPa": 38}, "structure": {"cell": {"a": 7.982, "c": 6.953}, "sites": [["Tl", "4a", 0, 0, 0.25], ["Tl", "4b", 0, 0.5, 0.25], ["Se", "8h", 0.1786, 0.6786, 0]], "relaxed_in": "HSEsol", "starting_structure": "a measured one from the Crystallography Open Database"}, "notes_on_the_results": {"notes": ["The DFT code strained the relaxed crystal in HSEsol. Its stresses aren't corrected for its coarse k-mesh, since r²SCAN's gap is so narrow that a strain may close it.", "Elastic constants in GPa (atoms relaxed under strains of about 1%, x along a and y in the plane of a and b): C₁₁ = 46.2, C₁₂ = 17.5, C₁₃ = 16.6, C₃₃ = 76.3, C₄₄ = 12.3, C₆₆ = 13.5.", "A polycrystal, by Hill's mean: bulk modulus 29.4 GPa, shear modulus 14.9 GPa, Young's modulus 38.3 GPa, Poisson's ratio 0.28."]}, "run_times": {"this_calculation": ["r²SCAN relaxation in a fixed cell for the elastic constants, 5 runs (8 atoms, 10×10×10 k-mesh): from 37 s (5 steps) to 2.5 min (6 steps) on 16 vCPUs, summing to 8.5 min.", "HSEsol relaxation in a fixed cell for the elastic constants, 5 runs (8 atoms, 32 k-points): from 18 s (1 step) to 4.2 min (7 steps) on 16 vCPUs, summing to 10 min.", "Together these used 5.0 vCPU-hours."]}}